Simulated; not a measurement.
{"formula": "CdNbO3F", "space_group": "P2_1/m", "property": "spin–orbit splittings at the band edges", "method": {"name": "r²SCAN with spin–orbit coupling", "program": "dft", "known_error": "In our tests on 11 semiconductors with no atom heavier than tellurium, r²SCAN's split-off energies were typically 5% under the measured ones (in Carrier and Wei, arXiv:cond-mat/0403409), while its gaps are usually too narrow, and its spin splittings have had only one test against measurement (Sakano et al., arXiv:1205.3005)."}, "notes": ["The bands, and so the gap, were made self-consistent with spin–orbit coupling, with no atom moved.", "The crystal has an inversion, which with time reversal keeps every level twofold, so no band's spins are split.", "Coordinates of k are in the reciprocal axes of the conventional cell.", "The remaining notes are on the crystal's structure and ground state.", "In a wide-gap oxide of Ti, V, Nb, Ta, Mo or W, the gap in r²SCAN is typically 0 to 15% below the measured edge of absorption, by our tests."], "values": {"r²SCAN_gap_without_the_coupling_eV": 4.21, "r²SCAN_gap_with_the_coupling_eV": 4.2, "valence_top_at": "near k = (0.54, 0, −0.21)", "conduction_bottom_at": "zone-boundary point k = (0.5, 0, −0.5)", "valence_spin_splitting_meV": 0, "valence_spin_splitting_coefficient_α_eV_Å": 0, "conduction_spin_splitting_meV": 0, "conduction_spin_splitting_coefficient_α_eV_Å": 0}, "structure": {"cell": {"a": 6.658, "b": 3.746, "c": 7.091, "beta": 110.73}, "sites": [["Cd", "2e", 0.1358, 0.25, 0.2089], ["Nb", "2e", 0.3402, 0.25, 0.7925], ["O", "2e", 0.1023, 0.25, 0.8814], ["O", "2e", 0.2078, 0.25, 0.5287], ["O", "2e", 0.5768, 0.25, 0.134], ["F", "2e", 0.6456, 0.25, 0.7581]], "relaxed_in": "r²SCAN", "starting_structure": "a calculated one from the Open Quantum Materials Database"}, "ground_state": {"method": "r²SCAN", "program": "dft", "energy_above_hull_meV_per_atom": 17, "magnetic_order": "none"}, "notes_on_the_results": {"notes": ["Without the coupling, neither edge is a threefold level that lies clear of the other bands, so no split-off energy is given.", "The remaining notes are on the crystal's structure and ground state.", "The crystal's relaxation began in space group P-1 with 12 atoms in the primitive cell, and ended within 0.03 Å of the higher symmetry of space group P2_1/m."]}, "run_times": {"this_property": ["r²SCAN+SOC single point with band energies (12 atoms, 54 k-points, with a search for the band edges over many further k-points): 12 s on 16 vCPUs (Intel Xeon)."]}}